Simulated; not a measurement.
{"formula": "SrSeO3", "space_group": "P2_1/c", "property": "band gap", "method": {"name": "HSE06, without phonons or spin–orbit coupling, but for the values that name the coupling", "program": "dft", "known_error": "In our tests on crystals other than halides to which it gave 4 to 6 eV, HSE06 missed 14 measured band gaps by 0.4 eV on average, nearly always too narrow, and 28 edges of absorption by as much, either way."}, "notes": ["Coordinates of k are in the reciprocal axes of the conventional cell."], "values": {"band_gap_eV": 5.9, "gap_type": "indirect, but nearly direct", "valence_top_at": "zone-boundary point k = (0.5, 0.5, −0.5)", "conduction_bottom_at": "zone-boundary point k = (0.5, 0, 0)", "least_direct_gap_eV": 5.93, "least_direct_gap_at": "zone-boundary point k = (0.5, 0, 0)", "band_gap_with_spin_orbit_eV": 5.89}, "structure": {"cell": {"a": 6.674, "b": 7.106, "c": 8.47, "beta": 127.18}, "sites": [["Sr", "4e", 0.1515, 0.136, 0.3747], ["Se", "4e", 0.3524, 0.665, 0.5994], ["O", "4e", 0.0964, 0.6873, 0.984], ["O", "4e", 0.2206, 0.0195, 0.9421], ["O", "4e", 0.3869, 0.5929, 0.8055]], "relaxed_in": "r²SCAN", "starting_structure": "a calculated one from the Alexandria database"}, "ground_state": {"method": "r²SCAN", "program": "dft", "energy_above_hull_meV_per_atom": 5, "band_gap_eV": 4.92, "magnetic_order": "none"}, "notes_on_the_results": {"notes": ["The gap with spin–orbit coupling is HSE06's, less the 0.01 eV that the coupling takes from the gap in r²SCAN on this structure.", "The remaining notes are on the crystal's structure and ground state.", "The crystal lies 5 meV per atom above another structure of this formula, a measured one (COD 2213989) in space group P2_1/m."]}, "run_times": {"this_property": ["HSE06 single point with band energies (20 atoms, 3×3×3 k-mesh, bands at 7 k-points): 22 s on 16 vCPUs (AMD EPYC).", "r²SCAN+SOC single point with band energies (20 atoms, 36 k-points, with a search for the band edges over many further k-points): 20 s on 16 vCPUs (AMD EPYC).", "Together these used 11 vCPU-minutes.", "Of these, the runs added for a study of the band edges with spin–orbit coupling (methods run: r²SCAN+SOC) used 5.3 vCPU-minutes.", "A calculation may also rest on runs that weren't added for it."]}}